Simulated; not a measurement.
{"formula": "Y5Sn3S", "space_group": "P6_3/mcm", "property": "relaxed structure and formation energy", "method": {"name": "r²SCAN", "program": "dft", "known_error": "On alloys and other crystals with few anions or none in our tests, it missed measured formation enthalpies by 0.05 eV per atom and volumes by 1.5% on average. Its competing phases and elements may have used any of our builds. Put on one zero, their energies agreed within 0.13 meV per atom in nine of ten, but about one magnetic run in fifty ended in another state."}, "notes": ["A learned potential took the relaxation's first steps, and DFT finished it. No distortion of lower symmetry was looked for, except any that an order of spins or orbitals brings, so the crystal may be unstable against one.", "The values with spin–orbit coupling rest on a further run, with no atom moved. All the others leave it out.", "The hull is built from a list of measured and predicted phases of these elements, in the same method. Most of those were relaxed by a learned potential and then loosely by DFT, which in a few left the potential's cell as it was.", "In our tests the cohesive energies of 22 transition metals missed by 0.4 eV per atom on average, and a compound carries its elements' errors in proportion.", "The states at the Fermi level are averaged over about 0.1 eV.", "A label such as Y1 counts that element's sites, in the structure's order.", "The formation energy is relative to hcp Y (ferromagnetic in r²SCAN, unlike the real metal; the moments lower that metal by about 40 meV per Y atom), grey Sn and orthorhombic S₈.", "Our list of phases has no other structure of this formula, so none was compared."], "structure": {"cell": {"a": 9.025, "c": 6.686}, "sites": [["Y", "4d", "1/3", "2/3", 0], ["Y", "6g", 0.2445, 0, 0.25], ["Sn", "6g", 0.6023, 0, 0.25], ["S", "2b", 0, 0, 0]], "relaxed_in": "r²SCAN", "before_relaxation": {"source": "a guess, made by putting other elements into another crystal's structure, and relaxing or resizing it with learned potentials", "space_group": "P6_3/mcm", "cell": {"a": 9.037, "c": 6.71}, "sites": [["Y", "4d", "1/3", "2/3", 0], ["Y", "6g", 0.245, 0, 0.25], ["Sn", "6g", 0.6029, 0, 0.25], ["S", "2b", 0, 0, 0]]}}, "values": {"formation_energy_eV_per_atom": -1.273, "energy_above_hull_meV_per_atom": 0, "cohesive_energy_eV_per_atom": 4.98, "band_gap_eV": 0.0, "states_at_fermi_level_per_eV_per_atom": 0.47, "unenhanced_sommerfeld_coefficient_mJ_per_K2_per_mol_of_atoms": 1.1, "density_g_per_cm3": 5.86, "volume_Å3_per_atom": 26.2, "magnetic_order": "none", "formation_energy_with_spin_orbit_eV_per_atom": -1.275, "band_gap_with_spin_orbit_eV": 0.0, "states_at_fermi_level_with_spin_orbit_per_eV_per_atom": 0.47, "dimensions_of_bonding": 3, "is_polar": false, "nearest_neighbours_Å": {"Y–S": 2.77, "Y–Sn": 3.14}, "neighbours": {"Y1": "6 Sn at 3.23 Å and 8 Y (2 at 3.34 and 6 at 3.86 Å)", "Y2": "2 S at 2.77 Å (74° apart), 5 Sn (2 at 3.14, 1 at 3.23 and 2 at 3.62 Å) and 6 Y (2 at 3.82 and 4 at 3.86 Å)", "Sn": "9 Y (2 at 3.14, 5 at 3.23 and 2 at 3.62 Å)", "S": "6 Y at 2.77 Å [SY₆ octahedron]"}, "shortest_distances_of_other_pairs_Å": {"Sn–Sn": 3.82}, "lowest_mixture_of_other_formulas": [{"formula": "Y4Sn3", "space_group": "I-43d", "share_of_atoms": 0.778, "formation_energy_eV_per_atom": -0.887, "structure_is_by_analogy": true}, {"formula": "YS", "space_group": "Fm-3m", "share_of_atoms": 0.222, "formation_energy_eV_per_atom": -2.264, "structure_is_from": "the Materials Project"}], "energy_above_that_mixture_meV_per_atom": -80}, "notes_on_the_results": {"notes": ["The relaxed crystal is itself among the listed phases, one built by analogy with a form of Zr₅Sn₃S.", "No lower state came from starting with parallel or opposed spins."]}, "run_times": {"relaxation_and_ground_state": ["The learned potential PET-MAD, first guess at the structure, which DFT may not use (18 atoms): 9 s on 4 vCPUs (AMD EPYC).", "r²SCAN single point, 7 runs (18 atoms): from 11 s (96 k-points, light settings) to 53 s (96 k-points, spin-polarised, light settings) on 4 vCPUs (AMD EPYC), summing to 4.2 min.", "r²SCAN single point, 4 runs: from 13 s (18 atoms, 96 k-points, spin-polarised, light settings) to 29 s (36 atoms, 48 k-points, spin-polarised, light settings) on 16 vCPUs (AMD EPYC), summing to 78 s.", "r²SCAN relaxation (18 atoms, 96 k-points, 5 steps): 13 s on 16 vCPUs (AMD EPYC).", "r²SCAN single point with band energies (18 atoms, 150 k-points, bands at 68 k-points): 19 s on 16 vCPUs (AMD EPYC).", "r²SCAN single point with density of states (18 atoms, 80 k-points, 640-point k-mesh for the density of states): 16 s on 16 vCPUs (AMD EPYC).", "r²SCAN+SOC single point with density of states (18 atoms, 80 k-points, 640-point k-mesh for the density of states): 39 s on 16 vCPUs (AMD EPYC).", "Together these used 61 vCPU-minutes."]}}